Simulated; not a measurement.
{"formula": "NaMnSeS", "space_group": "Pmmn", "property": "orbital make-up of the electronic states", "method": {"name": "r²SCAN, with Löwdin's projections of the states", "program": "our DFT code", "known_error": "In our tests on 61 crystals, our DFT code and VASP agreed within 0.05 eV on a centre and 1 point on a share nine times in ten, but another choice of orbitals often changes a share by 10 to 60% of itself, and typically moves a centre by 0.1 eV, or by 0.3 for an early metal's d and 0.7 for a metal's p."}, "notes": ["Our DFT code projects the states on free atoms' orbitals, made orthogonal by Löwdin's method, and our own script averages over energy, so counts and shares are approximate.", "A shell's centre is the mean energy of the middle 80% of its filled states, over all its element's atoms, and its marks are the means around their 10% and 90% points. Its count includes its share of the bonds, so a formally empty shell has one too.", "Energies are from the valence-band top, and states are counted down to −12 eV, or −17 for Se 4p and S 3p. A shell may have gaps between its marks, so its centre is a mean and needn't be a level. Weight in a distant band can pull a mark far out, and the centre too.", "The shares of the highest filled and the lowest empty state are means over any states that are degenerate with them. Those within 0.3 eV can differ, since a flatter band nearby can outweigh that state.", "The rest of the states lies in shells that aren't named, such as most elements' outer s, or in no orbital, as between the atoms. Most metals' empty p shells aren't projected on, so their neighbours' counts and shares take in part of that weight.", "These states are calculated without spin–orbit coupling, which would split Se 4p.", "The remaining notes are on the crystal's structure and ground state.", "r²SCAN can choose the wrong magnetic order, or give one to a crystal that really has none."], "caution": "The crystal's structure or ground state is in some doubt; see the notes after the results.", "values": {"filled_shells": {"Mn 3d": {"electrons_per_atom": 5.2, "centre_eV": -3.18, "lower_mark_eV": -4.5, "upper_mark_eV": -1.4}, "Se 4p": {"electrons_per_atom": 4.9, "centre_eV": -2.41, "lower_mark_eV": -4.4, "upper_mark_eV": -1.0}, "S 3p": {"electrons_per_atom": 5.0, "centre_eV": -2.89, "lower_mark_eV": -4.8, "upper_mark_eV": -0.9}}, "shares_within_0.3_eV_of_the_valence_band_top_percent": {"S 3p": 61, "Mn 3d": 20, "Se 4p": 16, "the rest": 2}, "shares_within_0.3_eV_of_the_conduction_band_bottom_percent": {"Mn 3d": 35, "Se 4p": 32, "S 3p": 23, "the rest": 10}, "shares_of_the_highest_filled_state_percent": {"S 3p": 63, "Mn 3d": 19, "Se 4p": 16, "the rest": 2}, "shares_of_the_lowest_empty_state_percent": {"Mn 3d": 35, "Se 4p": 31, "S 3p": 19, "the rest": 15}}, "structure": {"origin_choice": 2, "cell": {"a": 3.539, "b": 5.753, "c": 7.96}, "sites": [["Na", "2a", 0.25, 0.25, 0.1374], ["Mn", "2a", 0.25, 0.25, 0.6113], ["Se", "2b", 0.25, 0.75, 0.1706], ["S", "2b", 0.25, 0.75, 0.5848]], "relaxed_in": "r²SCAN", "starting_structure": "a calculated one, made by putting other elements into a structure from the Materials Project or the Crystallography Open Database and relaxing it with the learned potential PET-OMat"}, "ground_state": {"method": "r²SCAN", "program": "our DFT code", "energy_above_hull_meV_per_atom": 1, "magnetic_order": "antiferromagnetic"}, "notes_on_the_results": {"notes": ["The remaining notes are on the crystal's structure and ground state.", "In its magnetic order, a distortion strains the crystal by up to 0.3%, which is averaged out in the structure that is given.", "Without a U, the gap in r²SCAN of a compound with moments on an open d shell can be several times too narrow."]}, "run_times": {"this_property": ["Our DFT code, r²SCAN single point with density of states (16 atoms, 100 k-points, 567-point k-mesh for the density of states, spin-polarised): 59 s on 16 vCPUs (Intel Xeon)."]}}